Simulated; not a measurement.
{"formula": "GaRhTaO6", "space_group": "P4_2nm", "property": "band gap", "method": {"name": "HSE06, without phonons or spin–orbit coupling", "program": "dft", "known_error": "In our one test on a magnet of a 4d or 5d metal HSE06's gap was about 2 eV wider than the measured one, and in 44 magnetic insulators of 3d metals it missed by 0.7 eV on average."}, "notes": ["Whether the gap is direct is judged in the zone of the magnetic cell, which is twice as large as the crystal's primitive cell and folds its bands.", "HSE06 with spin–orbit coupling isn't set up here for magnets.", "Spin–orbit coupling, which is left out, may change this gap.", "An atomic sphere holds only a third to three quarters of a 4d or 5d ion's spin.", "The remaining notes are on the crystal's structure and ground state.", "The magnetic orders were compared without spin–orbit coupling, which is strong on Rh, and can change which is lowest.", "r²SCAN can choose the wrong magnetic order, or give one to a crystal that really has none."], "caution": "Some of these results are doubtful; see the notes after them.", "structure": {"cell": {"a": 4.605, "c": 9.118}, "sites": [["Ga", "2a", 0, 0, 0], ["Rh", "2a", 0, 0, 0.3331], ["Ta", "2a", 0, 0, 0.6615], ["O", "4c", 0.1948, 0.1948, 0.1665], ["O", "4c", 0.1981, 0.1981, 0.8322], ["O", "4c", 0.2012, 0.2012, 0.5035]], "relaxed_in": "r²SCAN", "starting_structure": "a calculated one from the Alexandria database"}, "values": {"band_gap_eV": 1.56, "gap_type": "indirect", "least_direct_gap_eV": 1.74, "band_gap_with_spin_orbit_eV": null, "sizes_of_the_largest_moments_within_atomic_spheres_μB": {"Rh": 0.56}}, "ground_state": {"method": "r²SCAN", "program": "dft", "energy_above_hull_meV_per_atom": 79, "band_gap_eV": 0.2, "band_gap_with_spin_orbit_eV": 0.19, "magnetic_order": "antiferromagnetic"}, "notes_on_the_results": {"notes": ["HSE06 can hold up moments and open a false gap in a compound of a 4d or 5d metal that is really a metal, as many ruthenates and molybdates are."]}, "run_times": {"this_property": ["HSE06 single point with band energies, 3 runs (36 atoms, 32 k-points, spin-polarised): from 54 s (bands at 1 k-point) to 3.7 min (bands at 5 k-points) on 32 vCPUs, summing to 7.1 min."]}}